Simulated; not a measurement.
{"formula": "La(CN2)F", "space_group": "Cmcm", "property": "orbital make-up of the electronic states", "method": {"name": "r²SCAN, with Löwdin's projections of the states", "program": "our DFT code", "known_error": "In our tests on 61 crystals, our DFT code and VASP agreed within 0.05 eV on a centre and 1 point on a share nine times in ten, but another choice of orbitals often changes a share by 10 to 60% of itself, and typically moves a centre by 0.1 eV, or by 0.3 for an early metal's d and 0.7 for a metal's p."}, "notes": ["Our DFT code projects the states on free atoms' orbitals, made orthogonal by Löwdin's method, and our own script averages over energy, so counts and shares are approximate.", "A shell's centre is the mean energy of the middle 80% of its filled states, over all its element's atoms, and its marks are the means around their 10% and 90% points. Its count includes its share of the bonds, so a formally empty shell has one too.", "What a shell has below the lowest energy that is counted, as in the 2s bands of N, O and F, is left out, so its count can be short.", "Energies are from the valence-band top, and states are counted down to −12 eV. A shell may have gaps between its marks, so its centre is a mean and needn't be a level. Weight in a distant band can pull a mark far out, and the centre too.", "The shares of the highest filled and the lowest empty state are means over any states that are degenerate with them. Those within 0.3 eV can differ, since a flatter band nearby can outweigh that state.", "The rest of the states lies in shells that aren't named, such as most elements' outer s, or in no orbital, as between the atoms. Most metals' empty p shells aren't projected on, so their neighbours' counts and shares take in part of that weight.", "The d shell of La is wide enough to take in part of the neighbours' states, so its weight in the filled states can be too high.", "The f shell of La is empty in the free atom, so its count is mixed in from other states, and its weight in the filled states depends much on the projection.", "r²SCAN puts the empty f levels of La too low, so their share of the lowest empty states can be too high.", "The remaining notes are on the crystal's structure and ground state.", "The gap in r²SCAN is typically 20 to 30% too narrow, by our tests."], "structure": {"cell": {"a": 3.876, "b": 8.735, "c": 7.841}, "sites": [["La", "4c", 0, 0.2774, 0.25], ["C", "4a", 0, 0, 0], ["N", "8f", 0, 0.1316, 0.5525], ["F", "4c", 0, 0.5822, 0.25]], "relaxed_in": "r²SCAN", "starting_structure": "a calculated one from the Materials Project"}, "values": {"filled_shells": {"La 5d": {"electrons_per_atom": 1.1, "centre_eV": -4.03, "lower_mark_eV": -6.1, "upper_mark_eV": -1.1}, "La 4f": {"electrons_per_atom": 0.2, "centre_eV": -2.86, "lower_mark_eV": -5.4, "upper_mark_eV": -0.8}, "C 2p": {"electrons_per_atom": 1.9, "centre_eV": -5.06, "lower_mark_eV": -5.8, "upper_mark_eV": -3.7}, "N 2p": {"electrons_per_atom": 3.8, "centre_eV": -3.28, "lower_mark_eV": -5.9, "upper_mark_eV": -0.8}, "F 2p": {"electrons_per_atom": 5.6, "centre_eV": -3.79, "lower_mark_eV": -5.0, "upper_mark_eV": -3.1}}, "shares_within_0.3_eV_of_the_valence_band_top_percent": {"N 2p": 91, "La 5d": 3, "La 4f": 1, "F 2p": 1, "C 2p": 1, "the rest": 4}, "shares_within_0.3_eV_of_the_conduction_band_bottom_percent": {"La 5d": 37, "La 4f": 29, "C 2p": 24, "N 2p": 7, "the rest": 2}, "shares_of_the_highest_filled_state_percent": {"N 2p": 93, "La 5d": 2, "F 2p": 1, "La 4f": 1, "the rest": 4}, "shares_of_the_lowest_empty_state_percent": {"La 5d": 42, "C 2p": 29, "La 4f": 21, "N 2p": 6, "the rest": 2}}, "ground_state": {"method": "r²SCAN", "program": "our DFT code", "energy_above_hull_meV_per_atom": 0, "magnetic_order": "none"}, "run_times": {"this_property": ["Our DFT code, r²SCAN single point with density of states (10 atoms, 196 k-points, 1,792-point k-mesh for the density of states): 7 s on 16 vCPUs (AMD EPYC)."]}}